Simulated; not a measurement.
{"formula": "GdSi2", "space_group": "I4_1/amd", "property": "relaxed structure and formation energy", "method": {"name": "r²SCAN", "program": "dft", "known_error": "On alloys and other crystals with few anions or none in our tests, it missed measured formation enthalpies by 0.05 eV per atom and volumes by 1.5% on average. Its competing phases and elements may have used one too. Put on one zero, their energies agreed within 0.13 meV per atom in nine of ten, but about one magnetic run in fifty ended in another state."}, "notes": ["A learned potential took the relaxation's first steps, and DFT finished it. No distortion of lower symmetry was looked for, except any that an order of spins or orbitals brings, so the crystal may be unstable against one.", "The hull is built from a list of measured and predicted phases of these elements, in the same method. Most of those were relaxed by a learned potential and then loosely by DFT, which in a few left the potential's cell as it was.", "The states at the Fermi level are averaged over about 0.1 eV.", "The formation energy is relative to ferromagnetic hcp Gd and diamond Si.", "r²SCAN can choose the wrong magnetic order in a metal."], "caution": "Some of these results are doubtful; see the notes after them.", "structure": {"origin_choice": 2, "cell": {"a": 4.077, "c": 14.03}, "sites": [["Gd", "4a", 0, 0.75, 0.125], ["Si", "8e", 0, 0.25, 0.2912]], "relaxed_in": "r²SCAN", "before_relaxation": {"source": "a calculated one from the Materials Project", "space_group": "I4_1/amd", "origin_choice": 2, "cell": {"a": 4.048, "c": 14.229}, "sites": [["Gd", "4a", 0, 0.75, 0.125], ["Si", "8e", 0, 0.25, 0.292]]}}, "values": {"formation_energy_eV_per_atom": -0.581, "energy_above_hull_meV_per_atom": 41, "cohesive_energy_eV_per_atom": 5.03, "band_gap_eV": 0.0, "states_at_fermi_level_per_eV_per_atom": 0.46, "unenhanced_sommerfeld_coefficient_mJ_per_K2_per_mol_of_atoms": 1.09, "density_g_per_cm3": 6.08, "volume_Å3_per_atom": 19.43, "magnetic_order": "antiferromagnetic", "kind_of_order_is_decided_in_this_method": true, "net_moment_μB_per_formula_unit": 0.0, "dimensions_of_bonding": 3, "is_polar": false, "nearest_neighbours_Å": {"Si–Si": 2.34, "Gd–Si": 3.1}, "neighbours": {"Gd": "12 Si (4 at 3.10 and 8 at 3.11 Å)", "Si": "3 Si (2 at 2.34 and 1 at 2.35 Å) and 6 Gd (2 at 3.10 and 4 at 3.11 Å)"}, "lowest_mixture_of_other_formulas": [{"formula": "Gd10Si17", "space_group": "Imm2", "share_of_atoms": 0.9, "formation_energy_eV_per_atom": -0.691, "structure_is_by_analogy": true}, {"formula": "Si", "share_of_atoms": 0.1}], "energy_above_that_mixture_meV_per_atom": 41}, "measured": ["Measured on GdSi2 (phase not stated): band gap 0 eV (metallic, no gap).", "Measured: density 6.19 g/cm³ (tetragonal, theoretical density).", "Measured: density 6.19 g/cm³ (tetragonal)."], "notes_on_the_results": {"notes": ["Another structure of this formula, one from the Materials Project in space group P6/mmm, lies 5 meV per atom above the crystal, which counts as a tie, and has nearly the same volume.", "The relaxed crystal is itself among the listed phases, one from the Materials Project, and the Materials Project or the COD lists a sample in its space group.", "In its magnetic order, a distortion strains the crystal by up to 0.5%, which is averaged out in the structure that is given."]}, "run_times": {"relaxation_and_ground_state": ["r²SCAN single point, 6 runs (6 atoms, spin-polarised): from 9 s (72 k-points) to 22 s (800 k-points) on 4 vCPUs (AMD EPYC), summing to 87 s.", "r²SCAN single point, 6 runs (12 atoms, spin-polarised): from 7 s (196 k-points, light settings) to 17 s (432 k-points) on 16 vCPUs (AMD EPYC), summing to 71 s.", "r²SCAN relaxation, 3 runs (spin-polarised): from 12 s (6 atoms, 400 k-points, 6 steps) to 54 s (12 atoms, 432 k-points, 8 steps) on 16 vCPUs (AMD EPYC), summing to 78 s.", "r²SCAN single point with band energies (12 atoms, 432 k-points, bands at 282 k-points, spin-polarised): 29 s on 16 vCPUs (AMD EPYC).", "Together these used 53 vCPU-minutes."]}}